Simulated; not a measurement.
{"formula": "CoNi2Pt8", "space_group": "C2/m", "property": "magnetocrystalline anisotropy and orbital moments", "method": {"name": "r²SCAN with spin–orbit coupling, in the projected form, by second variation, summed by tetrahedra, without the spins' canting", "program": "dft", "known_error": "On 20 ferromagnetic metals in our tests, given their measured structures and orders, it had the measured easy direction for 16 and the anisotropy constant within a factor of two for 10, but another order can reverse its sign. r²SCAN has no unique form for spins that can tilt. On 60 random magnets with small cells, in the DFT code but with smearing, older PAW data and coarser k-meshes, the spin–orbit part in its multicollinear form, which we trust less, differed from the projected form's by a median of 21%, and had the other sign for 6."}, "notes": ["The anisotropy field is 2K/M, the magnetic hardness is √(K/μ₀M²), and the bound on the energy product is for a coercivity as large as that field.", "With so heavy an element, second variation can be a third off a self-consistent result.", "The anisotropy is for 0 K, and includes the dipolar energy. We haven't tested the orbital moments against measurements.", "An element's sites are numbered as they come in the structure.", "The remaining notes are on the crystal's structure and ground state.", "r²SCAN puts the magnetic metals Cr, Fe and Co too low in energy beside many of their compounds, so one that has been made can seem unstable, most of all where that element is among its competing phases.", "r²SCAN can give a metal moments that are too large, or that the real one lacks, and can choose the wrong order."], "structure": {"cell": {"a": 13.816, "b": 3.875, "c": 6.113, "beta": 106.2}, "sites": [["Co", "2a", 0, 0, 0], ["Ni", "4i", 0.2745, 0, 0.3647], ["Pt", "4i", 0.0977, 0, 0.4533], ["Pt", "4i", 0.1811, 0, 0.919], ["Pt", "4i", 0.3602, 0, 0.8076], ["Pt", "4i", 0.4539, 0, 0.2705]], "relaxed_in": "r²SCAN", "starting_structure": "a calculated one from the Alexandria database"}, "values": {"anisotropy_constant_MJ_per_m3": 1.04, "anisotropy_energy_meV_per_magnetic_atom": 0.34, "easy_axis": "b", "hard_axis": "[1 0 −0.57]", "direction_is_clear_of_the_k_point_error": true, "anisotropy_field_T": 5.2, "magnetic_hardness_parameter": 2.28, "bound_on_the_energy_product_kJ_per_m3": 50, "spin_magnetisation_T": 0.5, "orbital_moments_μB": {"spins along b": {"Co": 0.045, "Ni": 0.009, "Pt1": 0.087, "Pt2": 0.069, "Pt3": 0.087, "Pt4": 0.066}, "spins along [0.22 0 1]": {"Co": 0.052, "Ni": 0.026, "Pt1": 0.076, "Pt2": 0.066, "Pt3": 0.071, "Pt4": 0.073}}}, "ground_state": {"method": "r²SCAN", "program": "dft", "energy_above_hull_meV_per_atom": 26, "magnetic_order": "ferromagnetic"}, "notes_on_the_results": {"notes": ["Spin–orbit coupling is added to the collinear state by second variation. In r²SCAN the spin moments within atomic spheres are Co 2.29, Ni 1.08, Pt1 0.35, Pt2 0.29, Pt3 0.37, Pt4 0.31 μB. The magnetic atoms are taken to be those of Co and Ni.", "The easiest direction is b. Spins along [0.22 0 1] cost 0.338 meV per magnetic atom more, and along [1 0 −0.57], the hardest, 1.007. The barrier between the first two is K = 1.04 MJ/m³, to within about 0.38 from the k-points and how they are summed.", "In meV per magnetic atom, the energy along [0.22 0 1] less that along b is made of +0.090 from spin–orbit coupling in second variation with smearing, +0.247 from removing the smearing and +0.002 from the dipolar fields between the atoms (without a sample's shape). Half the change in each element's spin–orbit energy is Co −0.018, Ni −0.168, Pt −0.017. That splits what two elements cause together equally between them, and would add up to the first part if second order were exact. Here the shares add up to −0.203, which is far from it, so they are at best a rough guide to which element causes the anisotropy.", "Orbital moments are means over a site's atoms, projected on orthogonalised (Löwdin) atomic orbitals, in second variation, and positive where parallel to the atom's spin.", "The dipolar part is summed over the spin density of the run without spin–orbit coupling. It leaves out each atom's field on itself, taking an atom to be all the points that lie nearest to it.", "In its projected form, r²SCAN sees the spin density only along the direction that is being tested, so a tilt of the spins away from that direction has no exchange field. Symmetry lets the spins cant when they lie along some of these directions. The projected form leaves out the energy of that canting, which can exceed the whole anisotropy, and reverse its sign.", "By the DFT code's own check, second variation's spin–orbit part may be off even in sign, through terms of higher order in the coupling or too coarse a k-mesh.", "The finest k-mesh has 7,290 points. The directions' energies are summed on it by tetrahedra, which have no smearing but converge more slowly with the k-mesh. The density, the spin and orbital moments and the elements' shares have a Gaussian smearing of 0.1 eV. The PAW data and the cutoff, of 627 eV, are the defaults of the DFT code."]}, "run_times": {"this_property": ["r²SCAN single point (11 atoms, 270 k-points, spin-polarised): 61 s on 8 vCPUs (Intel Xeon).", "NumPy and SciPy, dipolar sum over the spin density: 4 s on 8 vCPUs (Intel Xeon).", "r²SCAN single point with force-theorem magnetic anisotropy, continued from the converged state, 2 runs (11 atoms, 270 k-points, spin-polarised): 5.8 min (2,160-point k-mesh for the non-self-consistent bands) and 17 min (7,290-point k-mesh for the non-self-consistent bands) on 8 vCPUs (Intel Xeon).", "Together these used 3.3 vCPU-hours."]}}